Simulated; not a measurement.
{"film": "amorphous HfAl₂O₅", "gas": "H₂", "bond": "Al–O", "reaction": "Al–O + H₂ → Al–H + H–O", "method": "Plane-wave PAW DFT in VASP 6.6.1, at Γ, in fixed periodic cells with one molecule and no spin. The learned potential PET-MAD, with D3(BJ), proposed paths from each bond's roomiest sides, chose the bonds that DFT repeats, and chose the optimiser's steps. r²SCAN+rVV10 converged every minimum and saddle on its own forces at 400 eV, and relaxed down both sides of each saddle. Vibrations, and the energies that an outcome or a doubt quotes, are also at those settings. The other energies are single points at those structures, at 600 eV and with harder PAW datasets for most non-metals, in r²SCAN+rVV10, r²SCAN, rev-vdW-DF2 and PBE0-D3(BJ), of which the last three may prefer other structures. The top and the products were also tried as a triplet and with opposed spins, in r²SCAN+rVV10.", "cells": "The film is modelled by 6 periodic cells, with no surface, which were chosen from 8 for a low energy and a wide gap. First the learned potential PET-MAD-S 1.6 quenched them from the melt at a median of about 70 K/ps, with springs to keep hot anions from pairing. r²SCAN, in an earlier build of our DFT code, then aged each by keeping whichever of over 100 local disturbances lowered it, and r²SCAN+rVV10 relaxed it to zero stress. This record uses 3 of them, with their atoms relaxed again in VASP.", "atoms_in_a_cell": {"Al": 28, "Hf": 14, "O": 70}, "check_against_measurements": "These reactions missed our check against the literature, which is thin, and covers only H₂O and H₂ at Si–O, Ge–O, Si–Si and Si–N. With zero-point energies, r²SCAN+rVV10's lowest energies of reaction were 0.5 to 1.6 eV under four measured enthalpies, in silica, a sodium silicate and amorphous silicon, with one sign right. That mean error of 1.1 eV, or 530% of their size, misses both our first mark of 35% and the looser 0.3 eV that replaced it. Looking afterwards, we found each measured value between our lowest and typical ones, so these quickly made cells' most strained bonds are probably weaker than those that such measurements see. Only two of three measured orders were right, as H₂ came out harder to free from silicon than from its nitride. Two barriers met their mark of 25% on average, which says little: H₂'s release from silicon was 36% too high, and SiO₂'s typical barrier for H₂O matched a value that a model only extrapolates from the growth of cracks.", "known_errors": "In 14 such reactions of small molecules, all four functionals put the top too low against CCSD(T), by 0.16 to 0.23 eV on average (12 to 18%). So their agreement doesn't bound the error, and a rate may be 10³ to 10⁴ times too high at 25 °C, though tunnelling would raise the true one. Their energies of reaction were 0.03 to 0.05 eV off (4 to 8%). At 26 bonds in films, none of them a sulphide or selenide, our second DFT code agreed in r²SCAN+rVV10 to about 0.01 eV (1 to 2%). So did a 2×2×2 mesh, but for In₂O₃ and silicon's Si–Si, where it was 0.05 to 0.08 eV higher (3 to 13%). The search can miss the molecule's lowest pose near a bond, which leaves a barrier too low. The rest is by the learned potential. In a cell twice as wide, tops moved by 0.05 eV on average (3%) and products by 0.08 eV (13%), mostly down. The choice of random bonds leaves a typical value unsure by about 0.2 eV (11% of a top, and 27% of an energy of reaction), and a lowest value depends on these cells' few most strained bonds. The search is less sure in a film with a metal. In three of six such cases, twice the effort found a top or products 0.3 to 0.4 eV lower (about half the lowest values' mean size). It moved medians by up to 0.4 eV (45% of their mean size) for H₂O, and by up to 1.9 eV (160%) for HBr in Al₂O₃, so a large molecule's typical values in a dense film mean little.", "definitions": "The molecule H–Y splits across one of the film's bonds M–X, to give M–Y and X–H. Here M is Al, X is O, and Y is the molecule's other H. At a metal, Y usually ends among several cations, of which M is only one and needn't be the nearest, so a film's different bonds can give much the same products. Energies over the free gas include the strain of making room in a cell of fixed volume, which a surface would spare, and which can outweigh the bonds' own energies in a dense film or for a large molecule. The molecule reacts alone, inside the film. A second molecule, a surface, a charge or a radical can lower the barrier greatly. Other reactions, as where H goes to an atom that isn't bonded to M, weren't searched, and may be easier or end lower. These products too may lie lower once they have moved further apart. The top is the path's highest saddle, and the barrier counts from the lowest minimum found before it, which is usually the intact molecule near the bond or bound to M. Its way through the film to that minimum isn't included, and may be the slower step. The potential also proposed other forms of the molecule and of the products near the path's two ends, and the ways between those and the path weren't followed. The energy of reaction is that of the products' lowest form found. Where the film relaxed lower once the gas was taken away, energies count from that. Rates are for one bond, by harmonic transition-state theory, with no tunnelling or back reaction. Only the molecule, M, X and X's own H vibrate, none more softly than 60 cm⁻¹. A prefactor goes with the barrier as given, and so holds the zero-point term. The rate at 1 bar is the rate once there times the chance that a molecule is there, in equilibrium with an ideal gas, and free energies have each gas at 1 bar. The film needn't last at these temperatures.", "search": "The cells have 397 such bonds. The potential searched 24 at random, and 24 more whose tops or products were their cell's lowest in a quicker look at the rest. At the random ones it found a saddle at 15, products that didn't last at 8 and the molecule splitting at another bond first at 1. Those counts aren't DFT's.", "summary_eV": {"the lowest top over the free gas": {"r²SCAN+rVV10": 0.72, "r²SCAN": 0.83, "rev-vdW-DF2": 0.97, "PBE0-D3(BJ)": 0.63, "note": "With the gas taken from the path's start, the film relaxes to a form 0.36 eV over its first, so energies over the bare film may be too high by as much, and the barrier off by as much."}, "the barrier at the bond with the lowest top": {"r²SCAN+rVV10": 0.39, "r²SCAN": 0.37, "rev-vdW-DF2": 0.56, "PBE0-D3(BJ)": 0.37, "note": "With the gas taken from the path's start, the film relaxes to a form 0.36 eV over its first, so energies over the bare film may be too high by as much, and the barrier off by as much."}, "the lowest energy of reaction": {"r²SCAN+rVV10": 0.62, "r²SCAN": 0.73, "rev-vdW-DF2": 0.74, "PBE0-D3(BJ)": 0.45, "note": "M and X stay bonded."}, "a typical top over the free gas": {"r²SCAN+rVV10": 2.6, "r²SCAN": 2.73, "rev-vdW-DF2": 2.66, "PBE0-D3(BJ)": 2.48, "note": "It's over 3 bonds. The potential found a path of this reaction's own at only 15 of 24 random bonds. M and X stay bonded at 3 of them."}, "a typical barrier": {"note": "None is given at a metal, where it would mostly measure dragging a bound molecule from another cation to a crowded bond."}, "a typical energy of reaction": {"r²SCAN+rVV10": 1.82, "r²SCAN": 1.95, "rev-vdW-DF2": 1.86, "PBE0-D3(BJ)": 1.66, "note": "It's over 3 bonds. The potential found a path of this reaction's own at only 15 of 24 random bonds. M and X stay bonded at 3 of them."}}, "methods_agree_on": {"the sign of the lowest energy of reaction": true, "the sign of a typical energy of reaction": true, "the order of the bonds' tops": true, "the order of their energies of reaction": false}, "bonds": [{"cell": 1, "atoms_M_and_X": [25, 92], "chosen_for": "being typical", "outcome": "The path has one saddle. M and X stay bonded in the products.", "over_the_free_gas_and_the_bare_film_eV": {"before the top": {"r²SCAN+rVV10": 1.14, "r²SCAN": 1.25, "rev-vdW-DF2": 1.28, "PBE0-D3(BJ)": 1.0}, "top": {"r²SCAN+rVV10": 2.58, "r²SCAN": 2.7, "rev-vdW-DF2": 2.7, "PBE0-D3(BJ)": 2.44}, "products": {"r²SCAN+rVV10": 1.52, "r²SCAN": 1.65, "rev-vdW-DF2": 1.6, "PBE0-D3(BJ)": 1.35}}, "barrier_eV": {"r²SCAN+rVV10": 1.44, "r²SCAN": 1.45, "rev-vdW-DF2": 1.43, "PBE0-D3(BJ)": 1.44}, "r²SCAN+rVV10": {"zero-point_energies_to_add_eV": {"before the top": 0.22, "top": 0.15, "products": 0.29}, "top's_imaginary_wavenumber_with_the_rest_of_the_film_held_per_cm": 639, "bare_film": {"M's_neighbours_Å": "O 1.82, O 1.82, O 1.85, O 1.86, O 2.22", "X's_neighbours_Å": "Al 1.73, Al 1.80, Al 1.82", "angles_at_X_from_M_degrees": [98, 132], "distances_Å": {"M–X": 1.82}, "Bader_charges": {"M": 2.52, "X": -1.66}, "gap_at_Γ_eV": {"r²SCAN+rVV10": 4.63, "PBE0-D3(BJ)": 6.57}}, "before the top": {"distances_Å": {"M–X": 1.8, "M–Y": 2.34, "Y–H": 0.75, "X–H": 2.32}, "Bader_charges": {"M": 2.5, "X": -1.65, "Y": 0.08, "H": -0.14}, "Y's_neighbours_Å": "H 0.75", "other_bonds_changed": {"parted": {"Al(M)–O": 1}}, "gap_at_Γ_eV": {"r²SCAN+rVV10": 4.65, "PBE0-D3(BJ)": 6.59}}, "top": {"distances_Å": {"M–X": 2.11, "M–Y": 1.72, "Y–H": 1.15, "X–H": 1.13}, "Bader_charges": {"M": 2.48, "X": -1.52, "Y": -0.61, "H": 0.47}, "other_bonds_changed": {"made": {"Hf–O": 1}, "parted": {"Al(M)–O": 1}}, "gap_at_Γ_eV": {"r²SCAN+rVV10": 4.37, "PBE0-D3(BJ)": 6.18}}, "products": {"distances_Å": {"M–X": 2.01, "M–Y": 1.68, "Y–H": 2.94, "X–H": 0.98}, "Bader_charges": {"M": 2.48, "X": -1.5, "Y": -0.77, "H": 0.63}, "Y's_neighbours_Å": "Al 1.68, Al 1.72", "other_bonds_changed": {"made": {"Al–H(Y)": 1, "Hf–O": 1}, "parted": {"Al(M)–O": 1}}, "gap_at_Γ_eV": {"r²SCAN+rVV10": 4.38, "PBE0-D3(BJ)": 6.18}}, "atoms_about_M_at_the_top_Å": "Al(M) 0.00 0.00 0.00; H(Y) -1.68 -0.02 -0.36; O 0.36 0.93 -1.45; H(H) -1.45 -1.01 0.19; O 1.36 -1.12 0.20; O -0.53 1.19 1.22; O(X) -0.94 -1.59 1.02; Al 0.73 -2.09 1.65; Al -2.39 1.39 0.99; O 0.99 -0.64 2.76; O -2.12 -1.59 -1.79; O -3.02 -0.11 1.88; Al -2.55 -1.84 1.79; O -2.50 1.30 -2.58; O -3.72 1.60 -0.16; Al -2.43 -0.48 -3.22; O 0.54 -3.88 1.19; O -3.30 -2.76 0.50; Al -3.63 -2.41 -1.19; O -2.29 -2.84 3.19", "rates": {"25 °C": {"log10_prefactor_per_s": 13.9, "log10_rate_once_there_per_s": -10.5, "log10_rate_at_1_bar_per_s": -38.7, "its_range_over_the_methods": [-40.7, -36.2], "free_energy_of_reaction_eV": 2.12}, "400 °C": {"log10_prefactor_per_s": 13.4, "log10_rate_once_there_per_s": 2.6, "log10_rate_at_1_bar_per_s": -13.6, "its_range_over_the_methods": [-14.5, -12.5], "free_energy_of_reaction_eV": 2.64}, "900 °C": {"log10_prefactor_per_s": 13.1, "log10_rate_once_there_per_s": 6.9, "log10_rate_at_1_bar_per_s": -5.1, "its_range_over_the_methods": [-5.6, -4.5], "free_energy_of_reaction_eV": 3.33}}}}, {"cell": 1, "atoms_M_and_X": [28, 79], "chosen_for": "being typical", "no_result": "r²SCAN+rVV10 gave no result here. The products fell back."}, {"cell": 2, "atoms_M_and_X": [6, 102], "chosen_for": "low products", "outcome": "The path has one saddle. The barrier counts from another minimum of the molecule's, which lies 0.11 eV under the path's start. M and X stay bonded in the products.", "over_the_free_gas_and_the_bare_film_eV": {"before the top": {"r²SCAN+rVV10": 0.47, "r²SCAN": 0.6, "rev-vdW-DF2": 0.57, "PBE0-D3(BJ)": 0.39}, "top": {"r²SCAN+rVV10": 1.44, "r²SCAN": 1.57, "rev-vdW-DF2": 1.54, "PBE0-D3(BJ)": 1.35}, "products": {"r²SCAN+rVV10": 0.62, "r²SCAN": 0.73, "rev-vdW-DF2": 0.74, "PBE0-D3(BJ)": 0.45}}, "barrier_eV": {"r²SCAN+rVV10": 0.97, "r²SCAN": 0.97, "rev-vdW-DF2": 0.98, "PBE0-D3(BJ)": 0.96}, "r²SCAN+rVV10": {"zero-point_energies_to_add_eV": {"before the top": 0.15, "top": 0.12, "products": 0.26}, "top's_imaginary_wavenumber_with_the_rest_of_the_film_held_per_cm": 1016, "bare_film": {"M's_neighbours_Å": "O 1.73, O 1.73, O 1.78, O 1.80", "X's_neighbours_Å": "Al 1.73, Al 1.88, Al 1.97", "angles_at_X_from_M_degrees": [116, 125], "distances_Å": {"M–X": 1.73}, "Bader_charges": {"M": 2.48, "X": -1.66}, "gap_at_Γ_eV": {"r²SCAN+rVV10": 4.72, "PBE0-D3(BJ)": 6.58}}, "before the top": {"distances_Å": {"M–X": 1.73, "M–Y": 3.29, "Y–H": 0.74, "X–H": 3.3}, "Bader_charges": {"M": 2.48, "X": -1.66, "Y": -0.07, "H": 0.04}, "Y's_neighbours_Å": "H 0.74", "gap_at_Γ_eV": {"r²SCAN+rVV10": 4.79, "PBE0-D3(BJ)": 6.66}}, "top": {"distances_Å": {"M–X": 1.82, "M–Y": 1.82, "Y–H": 1.12, "X–H": 1.16}, "Bader_charges": {"M": 2.48, "X": -1.53, "Y": -0.56, "H": 0.46}, "gap_at_Γ_eV": {"r²SCAN+rVV10": 4.49, "PBE0-D3(BJ)": 6.17}}, "products": {"distances_Å": {"M–X": 1.82, "M–Y": 1.7, "Y–H": 2.47, "X–H": 0.98}, "Bader_charges": {"M": 2.48, "X": -1.51, "Y": -0.68, "H": 0.64}, "Y's_neighbours_Å": "Al 1.70, Hf 2.08", "other_bonds_changed": {"made": {"Hf–H(Y)": 1}, "parted": {"Al–O(X)": 1}}, "gap_at_Γ_eV": {"r²SCAN+rVV10": 4.44, "PBE0-D3(BJ)": 6.15}}, "atoms_about_M_at_the_top_Å": "Al(M) 0.00 0.00 0.00; O -1.58 -0.25 0.73; O 0.01 0.95 -1.51; O 0.36 0.83 1.56; H(Y) 1.80 -0.23 -0.13; O(X) 0.32 -1.79 -0.10; H(H) 1.32 -1.23 -0.29; Al -1.13 0.06 2.49; O 2.05 2.38 0.21; Hf 2.44 1.05 1.90; Al 0.84 -2.60 1.82; Al -0.81 -3.25 -0.61; O 2.34 -1.11 2.28; O -2.38 -2.44 -0.79; O 2.30 -3.16 0.80; O 3.94 -0.61 -0.67; O -0.20 -3.90 1.05; O -0.13 -3.56 -2.28; Hf 3.98 -1.77 1.02", "rates": {"25 °C": {"log10_prefactor_per_s": 13.3, "log10_rate_once_there_per_s": -3.1, "log10_rate_at_1_bar_per_s": -18.8, "its_range_over_the_methods": [-20.9, -17.2], "free_energy_of_reaction_eV": 1.18}, "400 °C": {"log10_prefactor_per_s": 12.9, "log10_rate_once_there_per_s": 5.6, "log10_rate_at_1_bar_per_s": -4.7, "its_range_over_the_methods": [-5.6, -4.0], "free_energy_of_reaction_eV": 1.67}, "900 °C": {"log10_prefactor_per_s": 12.6, "log10_rate_once_there_per_s": 8.5, "log10_rate_at_1_bar_per_s": 0.1, "its_range_over_the_methods": [-0.4, 0.5], "free_energy_of_reaction_eV": 2.34}}}}, {"cell": 2, "atoms_M_and_X": [19, 56], "chosen_for": "a low top", "outcome": "The path has one saddle. The barrier counts from another minimum of the molecule's, which lies 0.19 eV under the path's start. That minimum was found close by in another search, which may not be among these runs. With the rest of the film held, the reacting atoms have no unstable vibration at the top, so their softest stands in for it, and any rate is rougher.", "over_the_free_gas_and_the_bare_film_eV": {"before the top": {"r²SCAN+rVV10": 0.34, "r²SCAN": 0.46, "rev-vdW-DF2": 0.41, "PBE0-D3(BJ)": 0.26}, "top": {"r²SCAN+rVV10": 0.72, "r²SCAN": 0.83, "rev-vdW-DF2": 0.97, "PBE0-D3(BJ)": 0.63}, "products": {"r²SCAN+rVV10": 0.64, "r²SCAN": 0.74, "rev-vdW-DF2": 0.92, "PBE0-D3(BJ)": 0.5}}, "barrier_eV": {"r²SCAN+rVV10": 0.39, "r²SCAN": 0.37, "rev-vdW-DF2": 0.56, "PBE0-D3(BJ)": 0.37}, "r²SCAN+rVV10": {"zero-point_energies_to_add_eV": {"before the top": 0.15, "top": 0.15, "products": 0.2}, "bare_film": {"M's_neighbours_Å": "O 1.76, O 1.80, O 1.80, O 1.83", "X's_neighbours_Å": "Al 1.80, Al 1.88, Al 1.89", "angles_at_X_from_M_degrees": [120, 131], "distances_Å": {"M–X": 1.8}, "Bader_charges": {"M": 2.5, "X": -1.67}, "gap_at_Γ_eV": {"r²SCAN+rVV10": 4.72, "PBE0-D3(BJ)": 6.58}}, "before the top": {"distances_Å": {"M–X": 1.8, "M–Y": 3.18, "Y–H": 0.75, "X–H": 2.89}, "Bader_charges": {"M": 2.49, "X": -1.66, "Y": 0.05, "H": -0.08}, "Y's_neighbours_Å": "H 0.75", "gap_at_Γ_eV": {"r²SCAN+rVV10": 4.83, "PBE0-D3(BJ)": 6.7}}, "top": {"distances_Å": {"M–X": 3.1, "M–Y": 1.77, "Y–H": 0.87, "X–H": 1.39}, "Bader_charges": {"M": 2.49, "X": -1.56, "Y": -0.46, "H": 0.35}, "other_bonds_changed": {"made": {"Al(M)–O": 1}, "parted": {"Al–O": 1}}, "gap_at_Γ_eV": {"r²SCAN+rVV10": 4.7, "PBE0-D3(BJ)": 6.51}}, "products": {"distances_Å": {"M–X": 3.12, "M–Y": 1.66, "Y–H": 1.19, "X–H": 1.06}, "Bader_charges": {"M": 2.47, "X": -1.54, "Y": -0.67, "H": 0.57}, "Y's_neighbours_Å": "Al 1.66", "other_bonds_changed": {"made": {"Al(M)–O": 1}, "parted": {"Al–O": 1}}, "gap_at_Γ_eV": {"r²SCAN+rVV10": 4.46, "PBE0-D3(BJ)": 6.16}}, "atoms_about_M_at_the_top_Å": "Al(M) 0.00 0.00 0.00; O 1.35 1.14 0.12; H(Y) 0.72 -0.98 -1.29; O -1.49 -0.47 -0.89; O -0.18 -1.28 1.26; O -0.95 1.07 1.27; H(H) 1.49 -1.09 -0.90; Al 0.49 2.30 1.34; Al -1.41 -0.12 2.50; Al -2.55 -1.33 0.20; O -0.20 1.02 -2.81; O(X) 2.73 -1.41 -0.38; Al 3.16 1.15 -0.33; Al 3.26 -1.28 1.32; O 0.61 -3.74 -0.46; O 3.63 0.51 1.40; O 2.31 -0.64 -3.31; Al 2.50 -3.30 -0.42; O 2.42 -3.06 1.50; O 2.62 -3.39 -2.32; O 4.84 0.60 -1.01; Al 3.36 -2.01 -3.17; O 4.25 -3.60 0.07", "rates": {"25 °C": {"log10_prefactor_per_s": 12.7, "log10_rate_once_there_per_s": 6.1, "log10_rate_at_1_bar_per_s": -7.1, "its_range_over_the_methods": [-11.3, -5.6], "free_energy_of_reaction_eV": 1.15}, "400 °C": {"log10_prefactor_per_s": 12.5, "log10_rate_once_there_per_s": 9.6, "log10_rate_at_1_bar_per_s": 0.4, "its_range_over_the_methods": [-1.4, 1.1], "free_energy_of_reaction_eV": 1.65}, "900 °C": {"log10_prefactor_per_s": 12.4, "log10_rate_once_there_per_s": 10.7, "log10_rate_at_1_bar_per_s": 3.0, "its_range_over_the_methods": [1.9, 3.4], "free_energy_of_reaction_eV": 2.33}}}, "doubts": ["Some of these results are doubtful; see the notes after them."], "notes_on_the_results": {"doubts": ["With the gas taken from the path's start, the film relaxes to a form 0.36 eV over its first, so energies over the bare film may be too high by as much, and the barrier off by as much."]}}, {"cell": 3, "atoms_M_and_X": [12, 52], "chosen_for": "being typical", "outcome": "The path has one saddle. M and X stay bonded in the products.", "over_the_free_gas_and_the_bare_film_eV": {"before the top": {"r²SCAN+rVV10": 1.63, "r²SCAN": 1.74, "rev-vdW-DF2": 1.67, "PBE0-D3(BJ)": 1.52}, "top": {"r²SCAN+rVV10": 2.71, "r²SCAN": 2.84, "rev-vdW-DF2": 2.69, "PBE0-D3(BJ)": 2.61}, "products": {"r²SCAN+rVV10": 1.98, "r²SCAN": 2.12, "rev-vdW-DF2": 1.92, "PBE0-D3(BJ)": 1.84}}, "barrier_eV": {"r²SCAN+rVV10": 1.09, "r²SCAN": 1.09, "rev-vdW-DF2": 1.02, "PBE0-D3(BJ)": 1.09}, "r²SCAN+rVV10": {"zero-point_energies_to_add_eV": {"before the top": 0.24, "top": 0.17, "products": 0.28}, "top's_imaginary_wavenumber_with_the_rest_of_the_film_held_per_cm": 821, "bare_film": {"M's_neighbours_Å": "O 1.66, O 1.75, O 1.79, O 1.81", "X's_neighbours_Å": "Al 1.79, Al 1.82, Hf 2.23, Hf 2.42", "angles_at_X_from_M_degrees": [107, 109, 110], "distances_Å": {"M–X": 1.79}, "Bader_charges": {"M": 2.48, "X": -1.57}, "gap_at_Γ_eV": {"r²SCAN+rVV10": 4.47, "PBE0-D3(BJ)": 6.43}}, "before the top": {"distances_Å": {"M–X": 1.83, "M–Y": 2.0, "Y–H": 0.75, "X–H": 2.3}, "Bader_charges": {"M": 2.49, "X": -1.56, "Y": -0.18, "H": 0.12}, "Y's_neighbours_Å": "H 0.75, Al 2.00, Hf 2.15", "other_bonds_changed": {"made": {"Hf–H(Y)": 1}}, "gap_at_Γ_eV": {"r²SCAN+rVV10": 4.44, "PBE0-D3(BJ)": 6.39}}, "top": {"distances_Å": {"M–X": 2.05, "M–Y": 1.85, "Y–H": 1.02, "X–H": 1.19}, "Bader_charges": {"M": 2.49, "X": -1.44, "Y": -0.49, "H": 0.4}, "other_bonds_changed": {"made": {"Hf–H(Y)": 1}}, "gap_at_Γ_eV": {"r²SCAN+rVV10": 4.28, "PBE0-D3(BJ)": 6.15}}, "products": {"distances_Å": {"M–X": 2.06, "M–Y": 1.68, "Y–H": 2.09, "X–H": 0.99}, "Bader_charges": {"M": 2.49, "X": -1.5, "Y": -0.68, "H": 0.66}, "Y's_neighbours_Å": "Al 1.68, Hf 1.89", "other_bonds_changed": {"made": {"Hf–H(Y)": 1}}, "gap_at_Γ_eV": {"r²SCAN+rVV10": 4.06, "PBE0-D3(BJ)": 5.92}}, "atoms_about_M_at_the_top_Å": "Al(M) 0.00 0.00 0.00; O 0.86 1.41 -0.37; O -1.77 0.33 0.02; O -0.24 -0.31 1.78; H(H) 1.07 -1.40 0.49; H(Y) 1.69 -0.60 0.43; O(X) 0.19 -2.04 0.00; O -0.23 -0.52 -2.08; Al -2.01 -0.36 1.92; Al 0.06 -2.27 -1.82; Al 2.54 1.51 -0.55; O -1.78 -2.51 -1.27; O 2.08 0.30 2.77; O 3.40 -0.05 -0.92; Hf 2.89 -1.99 -0.30; O 1.84 -2.58 -1.88; O 2.52 -2.15 1.77; Hf -1.25 -3.50 0.67; O 0.48 -4.02 1.63; Al 3.37 -0.92 2.73", "rates": {"25 °C": {"log10_prefactor_per_s": 13.9, "log10_rate_once_there_per_s": -4.4, "log10_rate_at_1_bar_per_s": -41.2, "its_range_over_the_methods": [-43.3, -39.6], "free_energy_of_reaction_eV": 2.56}, "400 °C": {"log10_prefactor_per_s": 13.5, "log10_rate_once_there_per_s": 5.4, "log10_rate_at_1_bar_per_s": -14.7, "its_range_over_the_methods": [-15.7, -14.0], "free_energy_of_reaction_eV": 3.06}, "900 °C": {"log10_prefactor_per_s": 13.3, "log10_rate_once_there_per_s": 8.6, "log10_rate_at_1_bar_per_s": -5.8, "its_range_over_the_methods": [-6.3, -5.3], "free_energy_of_reaction_eV": 3.73}}}}, {"cell": 3, "atoms_M_and_X": [12, 64], "chosen_for": "a low top", "outcome": "The path has one saddle. The barrier counts from another minimum of the molecule's, which lies 0.18 eV under the path's start. M and X stay bonded in the products.", "over_the_free_gas_and_the_bare_film_eV": {"before the top": {"r²SCAN+rVV10": 0.52, "r²SCAN": 0.65, "rev-vdW-DF2": 0.59, "PBE0-D3(BJ)": 0.45}, "top": {"r²SCAN+rVV10": 1.29, "r²SCAN": 1.41, "rev-vdW-DF2": 1.4, "PBE0-D3(BJ)": 1.05}, "products": {"r²SCAN+rVV10": 1.0, "r²SCAN": 1.14, "rev-vdW-DF2": 1.07, "PBE0-D3(BJ)": 0.81}}, "barrier_eV": {"r²SCAN+rVV10": 0.77, "r²SCAN": 0.76, "rev-vdW-DF2": 0.81, "PBE0-D3(BJ)": 0.6}, "r²SCAN+rVV10": {"zero-point_energies_to_add_eV": {"before the top": 0.17, "top": 0.24, "products": 0.25}, "top's_imaginary_wavenumber_with_the_rest_of_the_film_held_per_cm": 446, "bare_film": {"M's_neighbours_Å": "O 1.66, O 1.75, O 1.79, O 1.81", "X's_neighbours_Å": "Al 1.66, Al 1.68", "angles_at_X_from_M_degrees": [139], "distances_Å": {"M–X": 1.66}, "Bader_charges": {"M": 2.48, "X": -1.62}, "gap_at_Γ_eV": {"r²SCAN+rVV10": 4.47, "PBE0-D3(BJ)": 6.43}}, "before the top": {"distances_Å": {"M–X": 1.68, "M–Y": 2.5, "Y–H": 0.75, "X–H": 2.25}, "Bader_charges": {"M": 2.49, "X": -1.58, "Y": 0.04, "H": -0.08}, "Y's_neighbours_Å": "H 0.75", "other_bonds_changed": {"made": {"Hf–O(X)": 1}}, "gap_at_Γ_eV": {"r²SCAN+rVV10": 4.55, "PBE0-D3(BJ)": 6.51}}, "top": {"distances_Å": {"M–X": 1.75, "M–Y": 2.26, "Y–H": 1.67, "X–H": 0.99}, "Bader_charges": {"M": 2.49, "X": -1.54, "Y": -0.72, "H": 0.65}, "other_bonds_changed": {"made": {"Al–H(Y)": 1}}, "gap_at_Γ_eV": {"r²SCAN+rVV10": 3.79, "PBE0-D3(BJ)": 5.55}}, "products": {"distances_Å": {"M–X": 1.78, "M–Y": 1.88, "Y–H": 2.29, "X–H": 1.02}, "Bader_charges": {"M": 2.48, "X": -1.56, "Y": -0.75, "H": 0.67}, "Y's_neighbours_Å": "Al 1.75, Al 1.88", "other_bonds_changed": {"made": {"Al–H(Y)": 1}}, "gap_at_Γ_eV": {"r²SCAN+rVV10": 4.04, "PBE0-D3(BJ)": 5.81}}, "atoms_about_M_at_the_top_Å": "Al(M) 0.00 0.00 0.00; O -0.28 -0.45 1.65; O(X) 1.05 1.29 -0.55; O 0.58 -1.60 -0.43; O -1.72 0.32 -0.28; H(H) 0.46 2.06 -0.36; H(Y) -0.67 1.98 0.86; O -0.25 -0.26 -2.53; Al -2.04 -0.14 1.74; Al 0.14 -1.96 -2.16; Al -1.91 2.22 -0.20; Al 2.73 1.74 -0.75; O -0.88 3.08 -1.41; O 3.35 0.10 -1.04; O -3.26 1.16 1.86; O 2.85 2.75 0.73; O -1.10 2.83 2.96; O -2.52 3.66 0.68; O 0.17 4.43 0.87; O 2.99 2.71 -2.14; Al -0.03 4.55 -0.98; Al -1.40 4.27 1.91", "rates": {"25 °C": {"log10_prefactor_per_s": 11.5, "log10_rate_once_there_per_s": -1.5, "log10_rate_at_1_bar_per_s": -18.4, "its_range_over_the_methods": [-20.4, -14.4], "free_energy_of_reaction_eV": 1.57}, "400 °C": {"log10_prefactor_per_s": 12.0, "log10_rate_once_there_per_s": 6.2, "log10_rate_at_1_bar_per_s": -4.8, "its_range_over_the_methods": [-5.7, -3.0], "free_energy_of_reaction_eV": 2.1}, "900 °C": {"log10_prefactor_per_s": 12.0, "log10_rate_once_there_per_s": 8.7, "log10_rate_at_1_bar_per_s": -0.2, "its_range_over_the_methods": [-0.7, 0.8], "free_energy_of_reaction_eV": 2.82}}}}, {"cell": 3, "atoms_M_and_X": [21, 66], "chosen_for": "being typical", "outcome": "The path has one saddle. M and X stay bonded in the products.", "over_the_free_gas_and_the_bare_film_eV": {"before the top": {"r²SCAN+rVV10": 0.22, "r²SCAN": 0.36, "rev-vdW-DF2": 0.29, "PBE0-D3(BJ)": 0.17}, "top": {"r²SCAN+rVV10": 2.52, "r²SCAN": 2.65, "rev-vdW-DF2": 2.59, "PBE0-D3(BJ)": 2.38}, "products": {"r²SCAN+rVV10": 1.97, "r²SCAN": 2.09, "rev-vdW-DF2": 2.05, "PBE0-D3(BJ)": 1.78}}, "barrier_eV": {"r²SCAN+rVV10": 2.29, "r²SCAN": 2.29, "rev-vdW-DF2": 2.3, "PBE0-D3(BJ)": 2.21}, "r²SCAN+rVV10": {"zero-point_energies_to_add_eV": {"before the top": 0.17, "top": 0.13, "products": 0.25}, "top's_imaginary_wavenumber_with_the_rest_of_the_film_held_per_cm": 660, "bare_film": {"M's_neighbours_Å": "O 1.75, O 1.76, O 1.79, O 1.84", "X's_neighbours_Å": "Al 1.79, Hf 2.04, Hf 2.22", "angles_at_X_from_M_degrees": [120, 128], "distances_Å": {"M–X": 1.79}, "Bader_charges": {"M": 2.49, "X": -1.43}, "gap_at_Γ_eV": {"r²SCAN+rVV10": 4.47, "PBE0-D3(BJ)": 6.43}}, "before the top": {"distances_Å": {"M–X": 1.79, "M–Y": 2.99, "Y–H": 0.75, "X–H": 3.12}, "Bader_charges": {"M": 2.49, "X": -1.43, "Y": 0.01, "H": -0.02}, "Y's_neighbours_Å": "H 0.75", "gap_at_Γ_eV": {"r²SCAN+rVV10": 4.48, "PBE0-D3(BJ)": 6.46}}, "top": {"distances_Å": {"M–X": 1.9, "M–Y": 1.99, "Y–H": 1.26, "X–H": 1.1}, "Bader_charges": {"M": 2.49, "X": -1.38, "Y": -0.64, "H": 0.51}, "other_bonds_changed": {"parted": {"Al–O": 1}}, "gap_at_Γ_eV": {"r²SCAN+rVV10": 4.08, "PBE0-D3(BJ)": 5.8}}, "products": {"distances_Å": {"M–X": 1.95, "M–Y": 1.7, "Y–H": 2.5, "X–H": 1.0}, "Bader_charges": {"M": 2.48, "X": -1.41, "Y": -0.76, "H": 0.64}, "Y's_neighbours_Å": "Al 1.70, Al 1.77", "other_bonds_changed": {"made": {"Al–H(Y)": 1}, "parted": {"Al–O": 1}}, "gap_at_Γ_eV": {"r²SCAN+rVV10": 4.16, "PBE0-D3(BJ)": 5.94}}, "atoms_about_M_at_the_top_Å": "Al(M) 0.00 0.00 0.00; O -1.19 -1.17 -0.55; O 1.06 0.19 -1.40; O -0.03 -0.07 1.84; H(H) 0.39 1.84 -0.09; O(X) -0.70 1.75 -0.26; H(Y) 1.38 1.34 0.51; Al 1.23 1.06 2.37; O -1.31 0.33 -2.71; Al 2.83 0.15 -1.79; O -2.19 1.65 2.06; O 0.53 2.76 2.16; Hf -1.19 3.20 1.25; Hf -2.03 2.39 -2.21; O 3.00 0.92 2.35; O 3.96 0.34 -0.24; O -0.29 3.22 -2.71; O -1.58 4.03 -0.69; O 1.94 3.76 -1.47; Al 0.21 4.28 -1.37; O 0.66 4.69 0.34", "rates": {"25 °C": {"log10_prefactor_per_s": 13.3, "log10_rate_once_there_per_s": -25.4, "log10_rate_at_1_bar_per_s": -37.2, "its_range_over_the_methods": [-39.4, -34.9], "free_energy_of_reaction_eV": 2.52}, "400 °C": {"log10_prefactor_per_s": 12.9, "log10_rate_once_there_per_s": -4.2, "log10_rate_at_1_bar_per_s": -12.9, "its_range_over_the_methods": [-13.9, -11.9], "free_energy_of_reaction_eV": 3.02}, "900 °C": {"log10_prefactor_per_s": 12.7, "log10_rate_once_there_per_s": 2.9, "log10_rate_at_1_bar_per_s": -4.7, "its_range_over_the_methods": [-5.2, -4.1], "free_energy_of_reaction_eV": 3.7}}}}], "run_times": ["r²SCAN+rVV10 relaxation of the film alone, in VASP, 3 runs (112 atoms): 220 to 332 s each on 16 vCPUs (AMD EPYC).", "a search for the reaction's paths with the learned potential PET-MAD and D3(BJ), 3 runs (114 atoms): 5,717 to 8,152 s each on 8 vCPUs (AMD EPYC, Intel Xeon).", "r²SCAN+rVV10 search for the saddle and its two sides, in VASP, with the learned potential PET-MAD choosing the steps, 7 runs (114 atoms): 1,555 to 12,518 s each on 16 vCPUs (AMD EPYC, Intel Xeon).", "r²SCAN+rVV10 relaxation of the products, in VASP, with the learned potential PET-MAD choosing the steps, 7 runs (114 atoms): 183 to 337 s each on 16 vCPUs (AMD EPYC, Intel Xeon).", "r²SCAN+rVV10 relaxation of the film once the gas is taken out, in VASP, with the learned potential PET-MAD choosing the steps, 6 runs (112 atoms): 187 to 478 s each on 16 vCPUs (AMD EPYC).", "single points in r²SCAN+rVV10, then rev-vdW-DF2, then r²SCAN, then PBE0-D3(BJ), in VASP, 22 runs (2 to 114 atoms): 162 to 2,907 s each on 16 vCPUs (AMD EPYC, Intel Xeon).", "r²SCAN+rVV10 vibrations of the reacting atoms, by finite differences, in VASP, 24 runs (112 to 114 atoms): 527 to 2,480 s each on 16 vCPUs (AMD EPYC, Intel Xeon).", "r²SCAN+rVV10 single points with no spin, opposed spins and as a triplet, in VASP, 12 runs (114 atoms): 650 to 2,515 s each on 16 vCPUs (AMD EPYC, Intel Xeon).", "r²SCAN+rVV10 relaxation and vibrations of the free gas, in VASP (2 atoms): 198 s on 16 vCPUs (AMD EPYC)."]}